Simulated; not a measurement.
{"series": "Loss of Br from MMeBr as a radical, in the gas", "what_changes": "the central atom, M", "about": "These values are gathered from the members' own records, and the series may have further members that aren't given here. A pair of members is compared in the methods that have both. The methods disagree on it if two put it in opposite orders, each by more than any stated margin, and it's otherwise too close to tell if one is within that margin. Signs are counted likewise. A percentage is null where the mean size is within the margin. Agreement between methods doesn't show that they're right.", "quantities": [{"quantity": "the reaction's enthalpy at 298 K, in kJ/mol", "methods_and_checks": ["Single points, in Gaussian bases, on PBE0-D3(BJ) structures, with shared vibrational and spin–orbit terms. CCSD(T) is in a triple-zeta basis, with MP2's correction to quadruple zeta. A member may never have been made. The check that follows covers only the members that are marked as within it. On 36 measured main-group bond enthalpies (nearly all to H, halogens or alkyls, and none of them to Ga or In), ωB97M-V is off by a mean of 10 kJ/mol (3.1%), and passes the marks that were set beforehand."], "members": [{"member": "ZnMeBr", "note": "It's within the check.", "ωB97M-V": 394.5, "PBE0-D3(BJ)": 395.8, "r²SCAN-D4": 400.1, "ωB97M(2)": 405.9, "CCSD(T)": 409.6}, {"member": "SeMeBr", "note": "It's within the check.", "ωB97M-V": 203.1, "PBE0-D3(BJ)": 218.3, "r²SCAN-D4": 217.1, "ωB97M(2)": 214.7, "CCSD(T)": 209.9}, {"member": "TeMeBr", "note": "It's within the check. TeMe has a degenerate ground state, whose spin–orbit lowering (about 22 kJ/mol to first order) is treated only roughly, and may be missed in part or wholly. Every method shares that error.", "ωB97M-V": 200.8, "PBE0-D3(BJ)": 216.0, "r²SCAN-D4": 214.1, "ωB97M(2)": 212.7, "CCSD(T)": 208.1}], "agreement": {"margin": 4.0, "all methods": {"on_each_member's_sign": {"agree": 3, "disagree": 0}, "on_each_pair's_order": {"agree": 2, "disagree": 0, "too_close_to_tell": 1}}, "PBE0-D3(BJ) against ωB97M-V": {"on_each_member's_sign": {"agree": 3, "disagree": 0}, "on_each_pair's_order": {"agree": 2, "disagree": 0, "too_close_to_tell": 1}, "mean_difference": 10.6, "mean_absolute_difference_as_percent_of_the_mean_size": 4.0, "mean_absolute_difference_in_changes_between_members_as_percent_of_their_mean_size": 7.2}, "r²SCAN-D4 against ωB97M-V": {"on_each_member's_sign": {"agree": 3, "disagree": 0}, "on_each_pair's_order": {"agree": 2, "disagree": 0, "too_close_to_tell": 1}, "mean_difference": 11.0, "mean_absolute_difference_as_percent_of_the_mean_size": 4.1, "mean_absolute_difference_in_changes_between_members_as_percent_of_their_mean_size": 4.3}, "ωB97M(2) against ωB97M-V": {"on_each_member's_sign": {"agree": 3, "disagree": 0}, "on_each_pair's_order": {"agree": 2, "disagree": 0, "too_close_to_tell": 1}, "mean_difference": 11.6, "mean_absolute_difference_as_percent_of_the_mean_size": 4.4, "mean_absolute_difference_in_changes_between_members_as_percent_of_their_mean_size": 0.3}, "CCSD(T) against ωB97M-V": {"on_each_member's_sign": {"agree": 3, "disagree": 0}, "on_each_pair's_order": {"agree": 2, "disagree": 0, "too_close_to_tell": 1}, "mean_difference": 9.73, "mean_absolute_difference_as_percent_of_the_mean_size": 3.7, "mean_absolute_difference_in_changes_between_members_as_percent_of_their_mean_size": 4.3}}}, {"quantity": "the length of the bond that breaks, in Å", "methods_and_checks": ["Relaxed in PBE0-D3(BJ), in the DFT code. On 33 measured gas-phase bond lengths, PBE0-D3(BJ) is off by a mean of 0.009 Å (0.5%), and passes the marks that were set beforehand."], "members": [{"member": "ZnMeBr", "PBE0-D3(BJ)": 2.225}, {"member": "SeMeBr", "PBE0-D3(BJ)": 2.313}, {"member": "TeMeBr", "PBE0-D3(BJ)": 2.489}]}]}